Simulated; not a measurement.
{"formula": "Sc8Ru2Ga", "space_group": "Imm2", "property": "electric field gradients and quadrupole couplings", "method": {"name": "r²SCAN", "program": "dft", "known_error": "In our tests on 74 crystals, 83 quadrupole couplings of various elements lay typically 10% from the measured ones, and within 25% four times in five, though small ones can be far off."}, "notes": ["The gradients are for atoms at rest. Vzz is the tensor's principal value of largest size. A coupling is the size of eQVzz/h, for the isotope's tabulated quadrupole moment Q (Stone, IAEA, INDC(NDS)-0833, 2021). A site's number counts its element's sites in the structure's order."], "caution": "Some of these results are doubtful; see the notes after them.", "structure": {"cell": {"a": 4.807, "b": 14.65, "c": 6.443}, "sites": [["Sc", "2a", 0, 0, 0], ["Sc", "2b", 0, 0.5, 0.2155], ["Sc", "4d", 0, 0.166, 0.6317], ["Sc", "4d", 0, 0.2099, 0.0936], ["Sc", "4d", 0, 0.3877, 0.7765], ["Ru", "4d", 0, 0.3301, 0.3976], ["Ga", "2a", 0, 0, 0.4222]], "relaxed_in": "r²SCAN", "starting_structure": "a calculated one from the Alexandria database"}, "values": {"sites": {"Sc1": {"Vzz_1e21_V_per_m2": -2.09, "asymmetry": 0.17, "isotope": "45Sc", "quadrupole_coupling_size_MHz": 11.1, "highest_NQR_line_MHz": 2.38}, "Sc2": {"Vzz_1e21_V_per_m2": -4.6, "asymmetry": 0.19, "isotope": "45Sc", "quadrupole_coupling_size_MHz": 24.5, "highest_NQR_line_MHz": 5.22}, "Sc3": {"Vzz_1e21_V_per_m2": -1.88, "asymmetry": 0.34, "isotope": "45Sc", "quadrupole_coupling_size_MHz": 9.99, "highest_NQR_line_MHz": 2.11}, "Sc4": {"Vzz_1e21_V_per_m2": 3.87, "asymmetry": 0.0, "isotope": "45Sc", "quadrupole_coupling_size_MHz": 20.6, "highest_NQR_line_MHz": 4.42}, "Sc5": {"Vzz_1e21_V_per_m2": -2.54, "asymmetry": 0.06, "isotope": "45Sc", "quadrupole_coupling_size_MHz": 13.5, "highest_NQR_line_MHz": 2.9}, "Ru": {"Vzz_1e21_V_per_m2": 6.65, "asymmetry": 0.5, "isotope": "101Ru", "quadrupole_coupling_size_MHz": 74.0, "highest_NQR_line_MHz": 21.2}, "Ga": {"Vzz_1e21_V_per_m2": -2.45, "asymmetry": 0.75, "Vzz_axis": "along a", "isotope": "69Ga", "quadrupole_coupling_size_MHz": 10.1, "highest_NQR_line_MHz": 5.53}}}, "ground_state": {"method": "r²SCAN", "program": "dft", "energy_above_hull_meV_per_atom": 28, "magnetic_order": "none"}, "notes_on_the_results": {"notes": ["By Löwdin's projections, Ga's p orbital along the axis of Vzz holds 1.08 electrons, and the two across it 1.01 each on average. These counts move charge from anions to cations, so they compare only between sites with like neighbours, and to about 0.03 electron. In our tests an imbalance of under 0.2 electron followed the gradient poorly.", "At Sc1, Sc2, Sc3, Sc4, Sc5 and Ru, a coarser mesh of k-points may change the gradient by up to a quarter, or by 0.04 × 10²¹ V/m² where it is small."]}, "run_times": {"this_property": ["r²SCAN single point with electric field gradients, 2 runs (11 atoms): 15 s (432 k-points) and 30 s (1,024 k-points) on 16 vCPUs (AMD EPYC).", "r²SCAN single point (11 atoms, 432 k-points): 18 s on 16 vCPUs (AMD EPYC).", "Together these used 17 vCPU-minutes."]}}